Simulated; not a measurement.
{"formula": "BaCaSn", "space_group": "P6_3mc", "property": "refractive index and optical absorption", "method": {"name": "r²SCAN by independent particles, moved to HSE06's gap, without excitons, local fields, phonons or spin–orbit coupling", "program": "dft", "known_error": "In our tests on 54 crystals with direct gaps over 1.2 eV, it missed the refractive index measured below the gap by 3% on average, while Abbe numbers were about a quarter too high, and absorption near the edge was often only half the measured."}, "caution": "Some of these results are doubtful; see the notes after them.", "values": {"refractive_index_at_long_wavelengths": 4.04, "electronic_permittivity": 16.3, "refractive_index_at_589_nm": 3.73, "refractive_index_at_589_nm_by_polarisation": {"across c": 3.38, "along c": 4.35}, "birefringence_at_long_wavelengths": 0.073, "birefringence_at_589_nm": 0.973, "abbe_number": null, "onset_of_direct_absorption_at_1_per_μm_eV": 0.75, "onset_above_band_gap_eV": 0.57, "onset_of_direct_absorption_at_10_per_μm_eV": 0.88, "direct_absorption_at_589_nm_per_μm": 44, "efficiency_of_an_ideal_solar_cell_0.5_μm_thick_by_direct_absorption_percent": 0.8}, "structure": {"cell": {"a": 5.523, "c": 8.543}, "sites": [["Ba", "2a", 0, 0, 0], ["Ca", "2b", "1/3", "2/3", 0.2271], ["Sn", "2b", "1/3", "2/3", 0.7838]], "relaxed_in": "r²SCAN", "starting_structure": "a calculated one from the Open Quantum Materials Database"}, "ground_state": {"method": "r²SCAN", "program": "dft", "energy_above_hull_meV_per_atom": 93, "magnetic_order": "none"}, "notes_on_the_results": {"notes": ["Every transition is moved up by 0.16 eV, which makes the least direct gap 0.75 eV, as in HSE06. The band gap in HSE06 is 0.19 eV, and without phonons nothing is absorbed between the two.", "The transition across r²SCAN's least direct gap, at M, is allowed: its Kane energy 2|p|²/m is 1.71 eV, as a mean over polarisations (2.6 across c and 0.00 along c).", "The polarisations' onsets lie close together: their spread, from where one reaches 1 per μm to where all do, is 0.08 eV.", "Up to 8 eV, the mean ε₂, smoothed by 0.1 eV, has 5 peaks, of which the lowest in energy and the most prominent are 13 at 1.0 eV, 17 at 2.4 eV, 11 at 3.3 eV and 9.3 at 4.5 eV.", "Light of 589 nm lies above the direct gap, so the index there is the real part of a complex one, which we haven't tested and which can change fast with the wavelength. The mean index doesn't rise from 656 nm to 486, where it is 3.82 and 2.93, so it has no Abbe number.", "Sunlight (AM1.5G) offers 69.0 mA/cm² above the band gap of 0.19 eV, of which a film 500 nm thick on a mirror, with no reflection at its front, absorbs 56.9 by direct transitions. With only the radiative loss of a perfect absorber with that gap, a film's efficiency would be 0.8%.", "Spin–orbit coupling, which is left out, narrows the band gap by 0.07 eV, but hardly changes the least direct one. A solar cell's efficiency could be far from this one.", "The onsets share the error of HSE06's gap. In our tests on 27 semiconductors to which it gave under 1 eV, HSE06 missed the measured gap by 0.2 eV on average.", "The remaining notes are on the crystal's structure and ground state.", "The crystal lies 93 meV per atom above another structure of this formula, one from the Materials Project in space group Pnma.", "In r²SCAN, a gap as narrow as this crystal's is often half the real one, or less."]}, "run_times": {"this_property": ["HSE06 single point with band energies, 2 runs (6 atoms, 100 k-points): 32 s (bands at 4 k-points) and 52 s (bands at 5 k-points) on 16 vCPUs (Intel Xeon).", "r²SCAN single point with independent-particle optics (6 atoms, 196 k-points, 93 bands, k·p interpolation between the k-points): 81 s on 4 vCPUs (Intel Xeon).", "r²SCAN single point with independent-particle optics (6 atoms, 196 k-points, 1 k-point for the optics, 31 empty bands): 30 s on 4 vCPUs (Intel Xeon).", "Together these used 30 vCPU-minutes."]}}